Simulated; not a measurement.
{"formula": "Hf3SnB", "space_group": "Cmcm", "property": "orbital make-up of the electronic states", "method": {"name": "r²SCAN, with Löwdin's projections of the states", "program": "our DFT code", "known_error": "In our tests on 61 crystals, our DFT code and VASP agreed within 0.05 eV on a centre and 1 point on a share nine times in ten, but another choice of orbitals often changes a share by 10 to 60% of itself, and typically moves a centre by 0.1 eV, or by 0.3 for an early metal's d and 0.7 for a metal's p."}, "notes": ["Our DFT code projects the states on free atoms' orbitals, made orthogonal by Löwdin's method, and our own script averages over energy, so counts and shares are approximate.", "A shell's centre is the mean energy of the middle 80% of its filled states, over all its element's atoms, and its marks are the means around their 10% and 90% points. Its count includes its share of the bonds, so a formally empty shell has one too.", "Energies are from the Fermi level, and states are counted down to −17 eV. A shell may have gaps between its marks, so its centre is a mean and needn't be a level. Weight in a distant band can pull a mark far out, and the centre too.", "Densities of states are of both spins, and are converged to about 5%, except beside narrow peaks and in dips. Those at the Fermi level are averaged over about 0.1 eV, so beside a steep edge they take in its tail.", "The rest of the states lies in shells that aren't named, such as most elements' outer s, or in no orbital, as between the atoms. Most metals' empty p shells aren't projected on, so their neighbours' counts and shares take in part of that weight.", "These states are calculated without spin–orbit coupling, which would split Hf 5d and Sn 5p."], "values": {"filled_shells": {"Hf 5d": {"electrons_per_atom": 3.0, "centre_eV": -2.06, "lower_mark_eV": -5.9, "upper_mark_eV": -0.5}, "Sn 5s": {"electrons_per_atom": 1.3, "centre_eV": -8.05, "lower_mark_eV": -9.4, "upper_mark_eV": -4.8}, "Sn 5p": {"electrons_per_atom": 3.0, "centre_eV": -2.88, "lower_mark_eV": -5.4, "upper_mark_eV": -1.3}, "B 2p": {"electrons_per_atom": 2.6, "centre_eV": -2.34, "lower_mark_eV": -4.5, "upper_mark_eV": -1.1}}, "states_at_the_fermi_level_per_eV_per_atom": 0.45, "mean_states_per_eV_per_atom_in_ranges_from_the_fermi_level": {"−1.5 to 0 eV": 0.64, "−0.3 to 0 eV": 0.44, "0 to 0.3 eV": 0.49, "0 to 1.5 eV": 0.47}, "shares_at_the_fermi_level_percent": {"Hf 5d": 83, "Sn 5p": 7, "B 2p": 5, "the rest": 5}, "states_at_the_fermi_level_per_eV_per_atom_of_its_element": {"Hf 5d": 0.62, "Sn 5s": 0.011, "Sn 5p": 0.15, "B 2p": 0.12}}, "structure": {"cell": {"a": 3.498, "b": 11.694, "c": 9.281}, "sites": [["Hf", "4c", 0, 0.0363, 0.25], ["Hf", "8f", 0, 0.3711, 0.039], ["Sn", "4c", 0, 0.7502, 0.25], ["B", "4a", 0, 0, 0]], "relaxed_in": "r²SCAN", "starting_structure": "a calculated one from the Open Quantum Materials Database"}, "ground_state": {"method": "r²SCAN", "program": "our DFT code", "energy_above_hull_meV_per_atom": 0, "magnetic_order": "none"}, "notes_on_the_results": {"notes": ["Within 1.5 eV of the Fermi level the density of states, per eV and atom and averaged over about 0.1 eV, is highest (1.07) at the lower end of that range. Within 1.5 eV of the Fermi level it is lowest (0.35) at +1.40 eV."]}, "run_times": {"this_property": ["Our DFT code, r²SCAN single point with density of states (10 atoms, 484 k-points, 2,800-point k-mesh for the density of states): 58 s on 16 vCPUs (AMD EPYC)."]}}